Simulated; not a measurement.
{"formula": "TiSi2O6", "space_group": "C2/c", "property": "point defect", "of": {"defect": "Mn on Ti's site"}, "method": {"name": "HSE06 supercell at one k-point, with the atoms held where r²SCAN left them after a search in PBEsol, and corrected for its size", "program": "VASP 6.6.1, with our DFT code for the band gap and the permittivities, and pydefect 0.10.1 for the correction", "known_error": "Twelve levels of V to Ni in five semiconductors, none an oxide or halide, lay 0.2 eV too near the valence band on average and up to 0.75."}, "notes": ["Charges from +3 to −3 were calculated, in a supercell of 72 atoms whose images lie 9.6 Å apart. There, at one mean-value k-point, away from Γ, VASP relaxed 42 defect structures with PBEsol, and then, with r²SCAN, the best at each charge that the defect held. A relaxation stops, often at its first step in the second functional, once it is predicted to gain under 4 meV more in the first or 8 meV in the second, and that gain is counted. One that runs out of steps may have up to 50 meV left. The size correction (after Kumagai and Oba) uses a static permittivity of 7.9 to 10.0 by axis.", "Only the nearest neighbours are listed, so longer bonds may be left out.", "The remaining notes are on the crystal's structure and ground state.", "In a wide-gap oxide of Ti, V, Nb, Ta, Mo or W, the gap in r²SCAN is typically 0 to 15% below the measured edge of absorption, by our tests."], "caution": "Some of these results are doubtful; see the notes after them.", "structure": {"cell": {"a": 9.615, "b": 8.729, "c": 5.312, "beta": 109.93}, "sites": [["Ti", "4e", 0, 0.1083, 0.25], ["Si", "8f", 0.2017, 0.4164, 0.2499], ["O", "8f", 0.1166, 0.0697, 0.6332], ["O", "8f", 0.1397, 0.2422, 0.2226], ["O", "8f", 0.1419, 0.4931, 0.9574]], "relaxed_in": "r²SCAN", "starting_structure": "a calculated one from the Materials Project"}, "values": {"host_band_gap_eV": 5.21, "stable_charges": null, "transition_levels": [{"charges": "+1/0", "above_valence_band_eV": null, "below_conduction_band_eV": null}, {"charges": "0/-1", "above_valence_band_eV": 2.69, "below_conduction_band_eV": 2.53}, {"charges": "-1/-2", "above_valence_band_eV": 4.37, "below_conduction_band_eV": 0.84}]}, "ground_state": {"method": "r²SCAN", "program": "our DFT code", "energy_above_hull_meV_per_atom": 24, "magnetic_order": "none"}, "notes_on_the_results": {"notes": ["VASP then ran HSE06 on six of the defect's structures and on the perfect cell, with the atoms held. Those are the states that were stable in r²SCAN or might become so, with any other spin that lay lowest in PBEsol but that neither of the two could hold, and the hybrid hasn't tested any other charge. The valence-band top is the perfect cell's highest level, moved by r²SCAN's step from its k-point to the true top, and the gap of 5.2 eV is HSE06's by our DFT code.", "The study in r²SCAN has these doubts. At a charge of +1, but for the move of the valence-band top to HSE06's, holes are bound hardly more deeply than in the perfect crystal, if at all, and may lie on the host. So that charge isn't counted. Whether a charge more positive than 0 is stable isn't known, since that turns on an energy that this method can't give. The hybrid ran only on its structures, so a level beside a charge of +1 isn't settled here either.", "As the Fermi level rises through the gap, the defect's charge seems to go from +1 to 0, then −1, then −2. (+1/0) isn't settled, and came out 0.07 eV above the valence-band top and 5.14 eV below the conduction-band bottom. (0/−1) lies 2.69 eV above the valence-band top and 2.53 eV below the conduction-band bottom. (−1/−2) lies 4.37 eV above the valence-band top and 0.84 eV below the conduction-band bottom.", "Counting from the valence-band top, the study from r²SCAN's energies, in the same gap, has (+1/0) at 0.69 eV; (0/−1) at 3.29 eV; (−1/−2) at 4.59 eV. Not all of that study's levels are settled.", "At a charge of +1, with two unpaired electrons and 76% of the atoms' spin on one Mn, it has 6 O at 1.80 to 2.02 Å, where Ti had 6 O at 1.82 to 2.13 Å. At a charge of 0, with three unpaired electrons and 94% of the atoms' spin on one Mn, it has 6 O at 1.81 to 2.02 Å, where Ti had 6 O at 1.82 to 2.13 Å. At a charge of −1, with four unpaired electrons and 95% of the atoms' spin on one Mn, it has 6 O at 1.85 to 2.15 Å, where Ti had 6 O at 1.82 to 2.13 Å. At a charge of −2, with five unpaired electrons and 95% of the atoms' spin on one Mn, it has 6 O at 1.98 to 2.24 Å, where Ti had 6 O at 1.82 to 2.13 Å.", "In HSE06 some of the charge is in a band at a charge of +3, so that state is left out.", "At a charge of −3 the run of a structure that isn't among the stable ones in r²SCAN didn't finish soundly, and is left out.", "At a charge of +1, HSE06 leaves a force of 0.8 eV/Å, net of any in the perfect cell, on an atom, so that state might gain up to some tenths of an eV by relaxing.", "At a charge of −3 at least one starting structure didn't settle, or rearranged the whole cell, and is left out. Where Mn has a partly filled d or f shell, its levels are less sure, since its structures and spins come from semilocal functionals, and a hybrid too can misplace such a shell.", "In the study in r²SCAN, the last electron at a charge of −2 is bound hardly more deeply, if at all, than one that traps itself in the perfect crystal, which gains 0.75 eV with its self-interaction avoided. So it may belong or pass to the host, and that charge may not be stable. In such a compound of Ti, HSE06's gap may be too wide as well as too narrow, and the levels' depths err with it."]}, "run_times": {"this_property": ["Our DFT code, r²SCAN single point (18 atoms, 48 k-points): 3 s on 16 vCPUs (AMD EPYC).", "Our DFT code, HSE06 single point with band energies (18 atoms, 30 k-points, bands at 3 k-points): 72 s on 16 vCPUs (Intel Xeon).", "Our DFT code, r²SCAN single point with band energies (18 atoms, 96 k-points, bands at 4 k-points): 2 s on one H100 GPU.", "Our DFT code, r²SCAN DFPT Γ-point phonons, permittivity and Born charges with their ground state (18 atoms, 48 k-points, further k-points of its own for the field's response): 4 s on one H100 GPU.", "pydefect, finite-size charge corrections, 47 runs: 2 to 4 s each on 4 vCPUs, summing to 2.0 min.", "Its runs, timed or not, include those on the perfect crystal, and the semilocal search for the defect's structures."]}}